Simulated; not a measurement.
{"step": "Al(CH3)2* + RhCl(CO)2* → Al(CH3)2Cl* + Rh(CO)2*", "face": "Rh(211)", "about": "Part of a network of reactions for the thermal atomic layer deposition of Rh on itself. The slab was cut from the crystal at rev-vdW-DF2's lattice (a = 3.811 Å), and is 8.4 Å thick, with its lowest 50% of atoms held. It has (111) terraces three atoms wide, between (100) steps. In rev-vdW-DF2's tests of this slab with Cl, CO and an adatom, a finer k-mesh than the energies' moved an energy of adsorption by up to 0.02 eV (1.3%), a wider cell (where the site was the same) by 0.006 eV (0.4%), and more held layers by 0.03 eV (1.7%), where the percentages are of those energies' mean size. The clean slab has no moment in rev-vdW-DF2, but r²SCAN+rVV10 has a magnetic state that is 2 meV an atom lower, which isn't used.", "method": "Plane-wave PAW DFT in our DFT code. rev-vdW-DF2 made the structures and vibrations, from starts that learned potentials proposed, and r²SCAN+rVV10, optB88-vdW and RPBE are single points on those structures. optB88-vdW is close kin to rev-vdW-DF2, so their agreement shows little, and RPBE has no dispersion, so it binds large fragments too weakly. A star marks what is adsorbed. Each fragment is alone in its cell on a clean face, where a film that grows is crowded and rough. Energies are electronic, with no zero-point energy unless they say so. The slab is Rh72, with its lowest 36 atoms held, in a cell of 1.07 nm² by 25 Å, with a dipole correction. Its k-mesh is 2×2 shifted for structures and 3×3 for energies, which are extrapolated from a Gaussian smearing of 0.2 eV. Each energy had a search for lower electronic states. rev-vdW-DF2's also tested for a magnet, and the other methods have spin only where it found one. Wavenumbers are with the slab held still, so by the reduced mass the stretch of a bond to one of its atoms is too low, by up to about half where that atom is much the lighter. Reactants and products are each at their lowest found, and apart, from runs that aren't among those timed here. For a metal complex that any cycle doses, a whole silane, H2, O2, O3 and N2O, that is only among the forms in which it lands from the gas. Atoms count as bonded within 1.22 times the sum of their covalent radii plus 0.1 Å, and hollows of different stacking aren't told apart.", "search": "The learned potential PET-MAD began 36 scans and 80 guesses with the bonds half made, and refined the lowest, which it also tried at 24 other places. Another learned potential climbed from 32 copies of the lowest tops. A second search began from a low pose of Al(CH3)2* that DFT had relaxed. DFT tried 4 of the lowest paths, and a lower one may exist. Moves between sites and conformers are taken to be faster than the step. One calculator jumped between all these structures, which is the likely cause of any warning on its trajectory's energy.", "known_errors": ["Against 15 barriers of small molecules on Ru, Rh, Ir and NiAl, derived from measurements (three are those of functionals that match molecular beams, one of them RPBE), the mean absolute error was 0.41 eV (46% of the mean size) in rev-vdW-DF2, 0.50 (55%) in r²SCAN+rVV10, 0.35 (39%) in optB88-vdW and 0.16 (18%) in RPBE. On average rev-vdW-DF2 put the 7 from the gas 0.56 eV (77%) too low, the 5 splittings on the surface 0.29 eV (31%) too low and the 3 recombinations 0.28 eV (22%) too high. In rev-vdW-DF2, 29 differences between them of over 0.2 eV (0.87 on average) were 58% off, and 86% had the right sign. So rev-vdW-DF2 missed our pass mark (0.2 eV and 25%, with differences under 50% off and 85% right in sign). RPBE met it. Trends between faces are barely tested. No measured case had a halogen, a precursor or a large ligand, or was on Mo or a silicide.", "In all 26 whole reactions that were checked against tabulated enthalpies (of metal halides, carbonyls and RuO₄), all four methods put the way from the gaseous precursor to the film too far uphill, by a mean 1.6 to 1.9 eV a molecule (47% to 57% of the mean size). Their spread doesn't show this error, and how it's shared among the steps is unknown.", "A random 162 steps were searched again on PET-MAD alone, about three times as hard and from another seed. In rev-vdW-DF2 its top was over 0.1 eV lower (about 14% of a typical barrier) in 24, and that much higher in 11. Only 10 of the lower ones were converged saddles that lead to the products, and those were at most 0.5 eV lower.", "As a test of the program alone, VASP made r²SCAN+rVV10 single points on the same structures for 1099 steps of smaller fragments without spin. Its barriers differed from our DFT code's by a mean 0.004 eV (0.6% of their mean size), and by at most 0.03."], "outcome": "The top is a saddle that was converged on DFT's forces, with a negative curvature along its mode. DFT relaxations from its two sides gave the structures before and after it. Those could stop at 0.05 eV/Å, so either may be a shelf and no true minimum.", "top_above_the_reactants_eV": {"rev-vdW-DF2": 0.2, "r²SCAN+rVV10": 0.23, "optB88-vdW": 0.16, "RPBE": 0.35, "range": "0.19 eV, 81% of their mean size (0.07 eV without RPBE)"}, "reaction_energy_eV": {"rev-vdW-DF2": 0.04, "r²SCAN+rVV10": 0.13, "optB88-vdW": -0.1, "RPBE": -0.45, "range": "0.58 eV, 322% of their mean size (0.23 eV without RPBE)", "signs": "differ"}, "rates": {"about": "By transition-state theory, at kT/h over the highest in free energy of the top and the two sides, with no tunnelling, diffusion or count of equivalent paths. Where two fragments meet, a constant is per site, and is to be multiplied by both coverages. The adsorbate's atoms vibrate harmonically on a rigid slab, with imaginary modes and those under 50 cm⁻¹ raised to that, which understates the entropy of what is loosely bound.", "°C": [200, 300, 400], "forward": {"rev-vdW-DF2_zero_point_change_to_the_top_eV": 0.0, "rev-vdW-DF2_prefactor_over_the_top_at_300_°C_per_s": "1.1e+12", "log10_rate_constant_per_s": {"rev-vdW-DF2": [9.9, 10.3, 10.6], "r²SCAN+rVV10": [9.5, 10.0, 10.3], "optB88-vdW": [10.4, 10.7, 10.9], "RPBE": [8.3, 9.0, 9.4], "range": [2.1, 1.7, 1.5], "range_without_RPBE": [0.9, 0.7, 0.6]}}, "backward": {"rev-vdW-DF2_zero_point_change_to_the_top_eV": -0.02, "rev-vdW-DF2_prefactor_over_the_top_at_300_°C_per_s": "1.6e+11", "log10_rate_constant_per_s": {"rev-vdW-DF2": [9.7, 10.0, 10.1], "r²SCAN+rVV10": [10.3, 10.5, 10.6], "optB88-vdW": [8.7, 9.1, 9.4], "RPBE": [2.8, 4.3, 5.3], "range": [7.5, 6.2, 5.3], "range_without_RPBE": [1.6, 1.4, 1.2]}}}, "in_rev-vdW-DF2": {"apart": {"Al(CH3)2*": "Al to 5 Rh; C to 1 Rh (×2)", "RhCl(CO)2*": "Rh to 5 Rh; C to 1 Rh (×2); Cl to 3 Rh", "Al(CH3)2Cl*": "Al to 3 Rh; C to 1 Rh; Cl to 1 Rh", "Rh(CO)2*": "Rh to 5 Rh; C to 2 Rh; C to 1 Rh"}, "along_the_path": {"before": {"eV_against_the_top_on_the_structures_mesh": -0.08, "parting_Rh10–Cl15_Å": 2.5, "forming_Al1–Cl15_Å": 3.56, "bonded": "Al to 5 Rh; C to 1 Rh (×3); Rh to 5 Rh; C to 2 Rh; Cl to 1 Rh"}, "top": {"eV_against_the_top_on_the_structures_mesh": 0.0, "parting_Rh10–Cl15_Å": 3.11, "forming_Al1–Cl15_Å": 3.13, "bonded": "Al to 5 Rh; C to 1 Rh (×3); Rh to 5 Rh; C to 2 Rh; Cl to 1 Rh"}, "after": {"eV_against_the_top_on_the_structures_mesh": -0.65, "parting_Rh10–Cl15_Å": 5.49, "forming_Al1–Cl15_Å": 2.19, "bonded": "Al to 5 Rh; C to 1 Rh (×3); Rh to 5 Rh; C to 2 Rh; Cl to 1 Rh"}}, "at_the_top": {"bonds_to_the_slab_Å": {"Al1–Rh(s)": [2.46, 2.52, 2.52, 2.58, 2.63], "C2–Rh(s)": [2.16], "C6–Rh(s)": [2.11], "Rh10–Rh(s)": [2.6, 2.66, 2.69, 2.73, 2.74], "C11–Rh(s)": [2.06, 2.07], "C13–Rh(s)": [1.97], "Cl15–Rh(s)": [2.37]}, "own_bonds_Å": {"Al1–C2": 2.26, "Al1–C6": 2.51, "Rh10–C11": 2.09, "C11–O12": 1.19, "Rh10–C13": 2.01, "C13–O14": 1.18}, "bader_charge_e": 0.37, "bader_charges_e": {"Al1": 1.91, "C2": -0.42, "C6": -0.29, "Rh10": 0.25, "C11": 0.67, "O12": -1.05, "C13": 0.8, "O14": -1.09, "Cl15": -0.49}, "work_function_eV": {"clean": 5.15, "with_it": 5.3}, "d_band_centre_of_the_bonded_atoms_when_clean_eV": -1.77, "largest_move_of_a_slab_atom_Å": 0.24, "wavenumbers_cm-1": "63i 30i 62 80 89 114 123 132 146 148 176 181 193 203 213 226 240 272 276 297 310 350 369 383 413 418 430 621 631 656 666 1177 1203 1326 1348 1382 1406 1707 1772 2696 2834 2951 2955 3027 3033", "structure_Å": "Al1 0.00 0.00 0.66; C2 -1.81 0.54 1.90; H3 -2.33 1.50 1.81; H4 -2.26 -0.12 2.66; H5 -0.82 0.84 2.35; C6 0.05 -2.04 2.12; H7 -0.89 -2.34 2.60; H8 0.88 -2.72 2.36; H9 0.36 -1.07 2.57; Rh10 4.05 -3.22 0.84; C11 2.88 -4.75 1.62; O12 2.68 -4.99 2.77; C13 5.69 -2.14 1.31; O14 6.26 -2.04 2.34; Cl15 2.95 -0.42 1.62; Rh(s) 1.03 -0.73 -1.45; Rh(s) -1.10 1.04 -1.44; Rh(s) 1.32 1.86 -0.63; Rh(s) -2.40 -0.55 0.13; Rh(s) -0.37 -2.43 0.09; Rh(s) 3.09 -2.39 -1.42; Rh(s) 5.22 -4.12 -1.38; Rh(s) 5.60 -1.54 -0.57; Rh(s) 1.62 -4.18 0.08; Rh(s) 3.76 -5.84 0.10; Rh(s) 3.44 0.17 -0.62"}}, "notes": ["Past the top further bonds part, to give Al(CH3)Cl* + Rh(CO)2* + CH3*, so the path doesn't end at the equation's products, and any backward rate follows only from detailed balance."], "run_times": ["a search for a fragment's poses with the learned potential PET-MAD (81 atoms): 733 s on 16 vCPUs (AMD EPYC).", "a search for a step's saddles with the learned potential PET-MAD, 2 runs (87 atoms): 4,726 to 6,258 s each on 16 vCPUs (Intel Xeon).", "rev-vdW-DF2 search for a saddle and its ends in our DFT code, with the learned potential PET-MAD choosing the steps, 2 runs (87 atoms): 686 to 5,177 s each on 16 vCPUs (AMD EPYC).", "rev-vdW-DF2 relaxation of a slab in our DFT code (72 atoms): 34 s on 16 vCPUs (AMD EPYC).", "rev-vdW-DF2 single point on a slab in our DFT code, with a search for lower electronic states, 3 runs (72 to 87 atoms): 25 to 654 s each on 16 vCPUs (AMD EPYC, Intel Xeon).", "r²SCAN+rVV10 single point on a slab in our DFT code, with a search for lower electronic states, 2 runs (72 to 87 atoms): 122 to 697 s each on 16 vCPUs (AMD EPYC, Intel Xeon).", "optB88-vdW single point on a slab in our DFT code, with a search for lower electronic states, 2 runs (72 to 87 atoms): 38 to 69 s each on 16 vCPUs (AMD EPYC).", "RPBE single point on a slab in our DFT code, with a search for lower electronic states, 2 runs (72 to 87 atoms): 29 to 73 s each on 16 vCPUs (AMD EPYC, Intel Xeon).", "searches for saddles and their ends with a learned potential, and not DFT (87 atoms): 38 s on one shared H100.", "rev-vdW-DF2 force constants of an adsorbate by finite differences in our DFT code, 3 runs (87 atoms): 477 to 742 s each on 16 vCPUs (AMD EPYC, Intel Xeon)."]}